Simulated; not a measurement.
{"formula": "SrAg2In4", "space_group": "Pnma", "property": "relaxed structure and formation energy", "method": {"name": "r²SCAN", "program": "dft", "known_error": "On alloys and other crystals with few anions or none in our tests, it missed measured formation enthalpies by 0.05 eV per atom and volumes by 1.5% on average. Its competing phases and elements may have used any of our builds. Put on one zero, their energies agreed within 0.13 meV per atom in nine of ten, but about one magnetic run in fifty ended in another state."}, "notes": ["The hull is built from a list of measured and predicted phases of these elements, in the same method. Most of those were relaxed by a learned potential and then loosely by DFT, which in a few left the potential's cell as it was.", "In our tests the cohesive energies of 22 transition metals missed by 0.4 eV per atom on average, and a compound carries its elements' errors in proportion.", "The states at the Fermi level are averaged over about 0.1 eV.", "A label such as Ag1 counts that element's sites, in the structure's order.", "The formation energy is relative to fcc Sr (ferromagnetic in r²SCAN, unlike the real metal; the moments lower that metal by about 8 meV per Sr atom), fcc Ag and tetragonal In.", "Our list of phases has no other structure of this formula, so none was compared."], "values": {"formation_energy_eV_per_atom": -0.303, "energy_above_hull_meV_per_atom": 15, "cohesive_energy_eV_per_atom": 2.75, "band_gap_eV": 0.0, "states_at_fermi_level_per_eV_per_atom": 0.31, "unenhanced_sommerfeld_coefficient_mJ_per_K2_per_mol_of_atoms": 0.73, "density_g_per_cm3": 7.42, "volume_Å3_per_atom": 24.39, "magnetic_order": "none", "dimensions_of_bonding": 3, "is_polar": false, "nearest_neighbours_Å": {"Ag–In": 2.84, "Sr–In": 3.41}, "neighbours": {"Sr": "10 In at 3.41 to 3.75 Å and 6 Ag at 3.48 to 3.96 Å", "Ag1": "7 In (2 at 2.84, 3 at 2.87 and 2 at 2.93 Å) and 2 Sr at 3.60 Å", "Ag2": "7 In at 2.84 to 3.12 Å and 3 Sr (2 at 3.48 and 1 at 3.88 Å)", "In1": "4 Ag (1 at 2.84, 1 at 2.87 and 2 at 3.12 Å), 7 In at 3.14 to 3.58 Å and 1 Sr at 3.75 Å", "In2": "3 Ag (1 at 2.84 and 2 at 2.87 Å), 4 In (1 at 2.99, 1 at 3.03 and 2 at 3.44 Å) and 3 Sr (2 at 3.41 and 1 at 3.54 Å)", "In3": "4 Ag (1 at 2.86, 1 at 2.87 and 2 at 2.93 Å), 5 In (1 at 2.99, 2 at 3.44 and 2 at 3.47 Å) and 3 Sr (2 at 3.45 and 1 at 3.61 Å)", "In4": "3 Ag (2 at 2.84 and 1 at 3.04 Å), 4 In (1 at 3.03, 1 at 3.14 and 2 at 3.58 Å) and 3 Sr (2 at 3.41 and 1 at 3.49 Å)"}, "lowest_mixture_of_other_formulas": [{"formula": "SrAgIn3", "space_group": "I4mm", "share_of_atoms": 0.476, "formation_energy_eV_per_atom": -0.415, "structure_is_by_analogy": true}, {"formula": "SrAg6In6", "space_group": "Immm", "share_of_atoms": 0.394, "formation_energy_eV_per_atom": -0.208, "structure_is_from": "Alexandria"}, {"formula": "Sr2AgIn12", "space_group": "P4/nbm", "share_of_atoms": 0.13, "formation_energy_eV_per_atom": -0.295, "structure_is_from": "Alexandria"}], "energy_above_that_mixture_meV_per_atom": 15}, "structure": {"cell": {"a": 18.857, "b": 4.828, "c": 7.501}, "sites": [["Sr", "4c", 0.1395, 0.25, 0.0225], ["Ag", "4c", 0.2192, 0.25, 0.5336], ["Ag", "4c", 0.4619, 0.25, 0.7384], ["In", "4c", 0.0695, 0.25, 0.4907], ["In", "4c", 0.3085, 0.25, 0.2284], ["In", "4c", 0.3148, 0.25, 0.8305], ["In", "4c", 0.4637, 0.25, 0.3327]], "relaxed_in": "r²SCAN", "before_relaxation": {"source": "a calculated one from the Alexandria database", "space_group": "Pnma", "cell": {"a": 19.153, "b": 4.85, "c": 7.562}, "sites": [["Sr", "4c", 0.1398, 0.25, 0.0206], ["Ag", "4c", 0.2199, 0.25, 0.5294], ["Ag", "4c", 0.4606, 0.25, 0.7371], ["In", "4c", 0.0695, 0.25, 0.4947], ["In", "4c", 0.3092, 0.25, 0.2253], ["In", "4c", 0.3146, 0.25, 0.8264], ["In", "4c", 0.4637, 0.25, 0.3319]]}}, "notes_on_the_results": {"notes": ["DFT reaches this structure both by itself and after a learned potential has taken the relaxation's first steps. No distortion of lower symmetry was looked for, except any that an order of spins or orbitals brings, so the crystal may be unstable against one.", "No moments survive from a start with parallel spins."]}, "run_times": {"relaxation_and_ground_state": ["The learned potential PET-MAD, first guess at the structure, which DFT may not use (28 atoms): 15 s on 4 vCPUs (AMD EPYC).", "r²SCAN single point, 2 runs (28 atoms, 18 k-points, spin-polarised): 62 to 63 s each on 4 vCPUs (Intel Xeon).", "r²SCAN single point, 3 runs (28 atoms): from 11 s (48 k-points, light settings) to 68 s (140 k-points) on 16 vCPUs (Intel Xeon), summing to 95 s.", "r²SCAN relaxation, 3 runs (28 atoms): from 34 s (24 k-points, 7 steps) to 3.0 min (56 k-points, 9 steps) on 16 vCPUs (Intel Xeon), summing to 4.4 min.", "r²SCAN single point with band energies (28 atoms, 80 k-points, bands at 93 k-points): 90 s on 16 vCPUs (Intel Xeon).", "Together these used 2.1 vCPU-hours."]}}